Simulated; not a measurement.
{"formula": "C13H16S5", "space_group": "P2_1", "property": "electric field gradients and quadrupole couplings", "method": {"name": "r²SCAN+rVV10", "program": "dft", "known_error": "In our tests on 74 crystals, 83 quadrupole couplings of various elements lay typically 10% from the measured ones, and within 25% four times in five, though small ones can be far off."}, "notes": ["The gradients are for atoms at rest. Vzz is the tensor's principal value of largest size. A coupling is the size of eQVzz/h, for the isotope's tabulated quadrupole moment Q (Stone, IAEA, INDC(NDS)-0833, 2021). A site's number counts its element's sites in the structure's order.", "Our tests had no ²H. Where water or a CH₃, NH₃ or NH₄ group turns, a measured coupling is an average, and can be far smaller.", "The remaining notes are on the crystal's structure and ground state.", "In a crystal of molecules, the gap in r²SCAN+rVV10 was typically 35 to 45% narrower than by G₀W₀ in our tests."], "caution": "Some of these results are doubtful; see the notes after them.", "values": {"sites": {"C1": {"Vzz_1e21_V_per_m2": 2.96, "asymmetry": 0.29}, "C2": {"Vzz_1e21_V_per_m2": 0.41, "asymmetry": 0.95}, "C3": {"Vzz_1e21_V_per_m2": 1.03, "asymmetry": 0.14}, "C4": {"Vzz_1e21_V_per_m2": 1.43, "asymmetry": 0.73}, "C5": {"Vzz_1e21_V_per_m2": 0.65, "asymmetry": 0.4}, "C6": {"Vzz_1e21_V_per_m2": 0.48, "asymmetry": 0.64}, "C7": {"Vzz_1e21_V_per_m2": 0.4, "asymmetry": 0.7}, "C8": {"Vzz_1e21_V_per_m2": -0.7, "asymmetry": 0.56}, "C9": {"Vzz_1e21_V_per_m2": 2.51, "asymmetry": 0.59}, "C10": {"Vzz_1e21_V_per_m2": 1.39, "asymmetry": 0.58}, "C11": {"Vzz_1e21_V_per_m2": -0.29, "asymmetry": 0.85}, "C12": {"Vzz_1e21_V_per_m2": -1.79, "asymmetry": 0.43}, "C13": {"Vzz_1e21_V_per_m2": 1.05, "asymmetry": 0.59}, "H1": {"Vzz_1e21_V_per_m2": 2.79, "asymmetry": 0.03, "isotope": "2H", "quadrupole_coupling_size_MHz": 0.193, "highest_NQR_line_MHz": 0.146}, "H2": {"Vzz_1e21_V_per_m2": 2.71, "asymmetry": 0.03, "isotope": "2H", "quadrupole_coupling_size_MHz": 0.188, "highest_NQR_line_MHz": 0.142}, "H3": {"Vzz_1e21_V_per_m2": 2.8, "asymmetry": 0.02, "isotope": "2H", "quadrupole_coupling_size_MHz": 0.194, "highest_NQR_line_MHz": 0.146}, "H4": {"Vzz_1e21_V_per_m2": 2.81, "asymmetry": 0.03, "isotope": "2H", "quadrupole_coupling_size_MHz": 0.194, "highest_NQR_line_MHz": 0.147}, "H5": {"Vzz_1e21_V_per_m2": 2.8, "asymmetry": 0.03, "isotope": "2H", "quadrupole_coupling_size_MHz": 0.194, "highest_NQR_line_MHz": 0.147}, "H6": {"Vzz_1e21_V_per_m2": 2.81, "asymmetry": 0.04, "isotope": "2H", "quadrupole_coupling_size_MHz": 0.194, "highest_NQR_line_MHz": 0.147}, "H7": {"Vzz_1e21_V_per_m2": 2.84, "asymmetry": 0.03, "isotope": "2H", "quadrupole_coupling_size_MHz": 0.196, "highest_NQR_line_MHz": 0.148}, "H8": {"Vzz_1e21_V_per_m2": 2.72, "asymmetry": 0.05, "isotope": "2H", "quadrupole_coupling_size_MHz": 0.188, "highest_NQR_line_MHz": 0.143}, "H9": {"Vzz_1e21_V_per_m2": 2.83, "asymmetry": 0.04, "isotope": "2H", "quadrupole_coupling_size_MHz": 0.195, "highest_NQR_line_MHz": 0.148}, "H10": {"Vzz_1e21_V_per_m2": 2.57, "asymmetry": 0.03, "isotope": "2H", "quadrupole_coupling_size_MHz": 0.178, "highest_NQR_line_MHz": 0.134}, "H11": {"Vzz_1e21_V_per_m2": 2.8, "asymmetry": 0.03, "isotope": "2H", "quadrupole_coupling_size_MHz": 0.194, "highest_NQR_line_MHz": 0.147}, "H12": {"Vzz_1e21_V_per_m2": 2.78, "asymmetry": 0.01, "isotope": "2H", "quadrupole_coupling_size_MHz": 0.192, "highest_NQR_line_MHz": 0.145}, "H13": {"Vzz_1e21_V_per_m2": 2.81, "asymmetry": 0.03, "isotope": "2H", "quadrupole_coupling_size_MHz": 0.194, "highest_NQR_line_MHz": 0.147}, "H14": {"Vzz_1e21_V_per_m2": 2.7, "asymmetry": 0.03, "isotope": "2H", "quadrupole_coupling_size_MHz": 0.187, "highest_NQR_line_MHz": 0.141}, "H15": {"Vzz_1e21_V_per_m2": 2.73, "asymmetry": 0.01, "isotope": "2H", "quadrupole_coupling_size_MHz": 0.189, "highest_NQR_line_MHz": 0.142}, "H16": {"Vzz_1e21_V_per_m2": 2.71, "asymmetry": 0.03, "isotope": "2H", "quadrupole_coupling_size_MHz": 0.187, "highest_NQR_line_MHz": 0.142}, "S1": {"Vzz_1e21_V_per_m2": -25.1, "asymmetry": 0.68, "Vzz_axis": "at 87° to its shortest bond (to C)", "isotope": "33S", "quadrupole_coupling_size_MHz": 42.1, "highest_NQR_line_MHz": 22.6}, "S2": {"Vzz_1e21_V_per_m2": 18.0, "asymmetry": 0.7, "Vzz_axis": "at 41° to its shortest bond (to C)", "isotope": "33S", "quadrupole_coupling_size_MHz": 30.2, "highest_NQR_line_MHz": 16.3}, "S3": {"Vzz_1e21_V_per_m2": -25.6, "asymmetry": 0.69, "Vzz_axis": "at 88° to its shortest bond (to C)", "isotope": "33S", "quadrupole_coupling_size_MHz": 43.0, "highest_NQR_line_MHz": 23.1}, "S4": {"Vzz_1e21_V_per_m2": 17.7, "asymmetry": 0.61, "Vzz_axis": "at 40° to its shortest bond (to C)", "isotope": "33S", "quadrupole_coupling_size_MHz": 29.7, "highest_NQR_line_MHz": 15.8}, "S5": {"Vzz_1e21_V_per_m2": 18.7, "asymmetry": 0.96, "Vzz_axis": "towards a neighbouring C", "isotope": "33S", "quadrupole_coupling_size_MHz": 31.4, "highest_NQR_line_MHz": 17.9}}}, "structure": {"cell": {"a": 7.112, "b": 9.367, "c": 11.226, "beta": 106.26}, "sites": [["C", "2a", 0.0601, 0, 0.2399], ["C", "2a", 0.0736, 0.0147, 0.3779], ["C", "2a", 0.0961, 0.3925, 0.825], ["C", "2a", 0.1567, 0.2698, 0.1535], ["C", "2a", 0.1603, 0.8905, 0.5864], ["C", "2a", 0.2018, 0.8942, 0.4601], ["C", "2a", 0.2052, 0.7402, 0.4177], ["C", "2a", 0.2385, 0.1205, 0.4418], ["C", "2a", 0.2623, 0.9594, 0.2233], ["C", "2a", 0.307, 0.2126, 0.1161], ["C", "2a", 0.3786, 0.9918, 0.4596], ["C", "2a", 0.395, 0.482, 0.1538], ["C", "2a", 0.4393, 0.9759, 0.3398], ["H", "2a", 0.0121, 0.8507, 0.5763], ["H", "2a", 0.0727, 0.5314, 0.6105], ["H", "2a", 0.0648, 0.6873, 0.4085], ["H", "2a", 0.0721, 0.2899, 0.7773], ["H", "2a", 0.0915, 0.3762, 0.9204], ["H", "2a", 0.1749, 0.9939, 0.6326], ["H", "2a", 0.2222, 0.1625, 0.5287], ["H", "2a", 0.2428, 0.4298, 0.8271], ["H", "2a", 0.2439, 0.7264, 0.3312], ["H", "2a", 0.2517, 0.8466, 0.1971], ["H", "2a", 0.2611, 0.8171, 0.6484], ["H", "2a", 0.2672, 0.2089, 0.386], ["H", "2a", 0.3151, 0.6823, 0.489], ["H", "2a", 0.466, 0.3828, 0.6565], ["H", "2a", 0.5057, 0.9885, 0.5415], ["H", "2a", 0.4748, 0.5701, 0.67], ["S", "2a", 0.0446, 0.6718, 0.8384], ["S", "2a", 0.1767, 0.4509, 0.1897], ["S", "2a", 0.3146, 0.032, 0.0838], ["S", "2a", 0.4925, 0.3292, 0.109], ["S", "2a", 0.4977, 0.1402, 0.837]], "relaxed_in": "r²SCAN+rVV10", "starting_structure": "a measured one from the Crystallography Open Database"}, "ground_state": {"method": "r²SCAN+rVV10", "program": "dft", "energy_above_hull_meV_per_atom": 154, "magnetic_order": "none"}, "notes_on_the_results": {"notes": ["By Löwdin's projections, S1's p orbital along the axis of Vzz holds 1.83 electrons, and the two across it 1.14 each on average; S3's p orbital along the axis of Vzz holds 1.84 electrons, and the two across it 1.12 each on average; S5's p orbital along the axis of Vzz holds 1.06 electrons, and the two across it 1.66 each on average. These counts move charge from anions to cations, so they compare only between sites with like neighbours, and to about 0.03 electron. In our tests such counts followed large changes of a gradient, but not always those of about 10%.", "Where the asymmetry is near 1, Vzz's sign and axis say little."]}, "run_times": {"this_property": ["r²SCAN+rVV10 single point with electric field gradients (68 atoms, 60 k-points): 31 s on 16 vCPUs (AMD EPYC).", "r²SCAN+rVV10 single point (68 atoms, 60 k-points): 59 s on 16 vCPUs (AMD EPYC).", "Together these used 24 vCPU-minutes."]}}